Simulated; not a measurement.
{"formula": "MnFe5Ge3", "space_group": "P-31m", "property": "Bader charges", "method": {"name": "r²SCAN, with Bader's analysis of the density", "program": "our DFT code", "known_error": "In our tests on over 100 crystals, our DFT code's and VASP's mean charges of an element differed by 0.01 e in the median, and by about 0.3 e at most, in perchlorates, where our DFT code's match a calculation with all the electrons."}, "notes": ["Sites are numbered by element in the order of the structure's list, and are given only where an element's atoms differ by 0.05 e or more.", "A Bader charge is not an oxidation state: in a salt it's usually smaller, and in an alloy it also counts how the atoms share the space.", "Our own script averages the atoms' charges, and gives any maximum of the density on a bond between two like atoms of a non-metal or metalloid to those atoms.", "Electrons between the atoms, as in an electride, count as an atom's unless the density has a maximum there.", "The remaining notes are on the crystal's structure and ground state.", "r²SCAN puts the magnetic metals Cr, Fe and Co too low in energy beside many of their compounds, so one that has been made can seem unstable, most of all where that element is among its competing phases.", "r²SCAN can give a metal moments that are too large, or that the real one lacks, and can choose the wrong order."], "caution": "The crystal's structure or ground state is in some doubt; see the notes after the results.", "values": {"mean_charges_e": {"Mn": 0.49, "Fe": 0.15, "Ge": -0.41}, "charges_of_unlike_sites_e": {"Mn1": 0.45, "Mn2": 0.53, "Fe1": 0.32, "Fe2": 0.28, "Fe3": 0.05}, "mean_basin_volumes_Å3": {"Mn": 11.0, "Fe": 11.4, "Ge": 15.1}}, "structure": {"cell": {"a": 7.124, "c": 5.147}, "sites": [["Mn", "1a", 0, 0, 0], ["Mn", "1b", 0, 0, 0.5], ["Fe", "2c", "1/3", "2/3", 0], ["Fe", "2d", "1/3", "2/3", 0.5], ["Fe", "6k", 0.3371, 0, 0.1997], ["Ge", "6k", 0.3334, 0, 0.7191]], "relaxed_in": "r²SCAN", "starting_structure": "a calculated one from the Alexandria database"}, "ground_state": {"method": "r²SCAN", "program": "our DFT code", "energy_above_hull_meV_per_atom": 106, "magnetic_order": "ferrimagnetic", "kind_of_order_is_decided_in_this_method": false}, "notes_on_the_results": {"notes": ["The remaining notes are on the crystal's structure and ground state.", "The magnetic order is undecided, since the runs disagree on how the lowest states rank."]}, "run_times": {"this_property": ["Our DFT code, r²SCAN single point with Bader charges (18 atoms, 490 k-points, spin-polarised): 88 s on 16 vCPUs (AMD EPYC)."]}}